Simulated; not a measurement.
{"formula": "Gd2SiO5", "space_group": "C2/c", "property": "band gap", "method": {"name": "HSE06, without phonons or spin–orbit coupling", "program": "dft"}, "notes": ["HSE06 with spin–orbit coupling isn't set up here for magnets.", "The remaining notes are on the crystal's structure and ground state.", "r²SCAN can choose the wrong magnetic order, or give one to a crystal that really has none."], "structure": {"cell": {"a": 14.57, "b": 6.811, "c": 10.578, "beta": 122.15}, "sites": [["Gd", "8f", 0.0369, 0.246, 0.4641], ["Gd", "8f", 0.1422, 0.1253, 0.8338], ["Si", "8f", 0.1806, 0.4102, 0.3089], ["O", "8f", 0.0181, 0.0947, 0.8978], ["O", "8f", 0.0909, 0.4966, 0.6465], ["O", "8f", 0.1186, 0.2138, 0.3174], ["O", "8f", 0.1987, 0.4367, 0.9388], ["O", "8f", 0.2049, 0.1433, 0.6729]], "relaxed_in": "r²SCAN", "starting_structure": "a calculated one from the Open Quantum Materials Database"}, "values": {"band_gap_eV": 6.3, "gap_type": "direct", "valence_top_at": "Γ", "conduction_bottom_at": "Γ", "least_direct_gap_eV": 6.3, "band_gap_with_spin_orbit_eV": null}, "measured": ["Measured on Gd2SiO5 (P21/c): band gap 5.95 eV.", "Measured on Gd2SiO5 (monoclinic, P21/c): band gap 5.95 eV (single crystal)."], "ground_state": {"method": "r²SCAN", "program": "dft", "energy_above_hull_meV_per_atom": 0, "band_gap_eV": 4.9, "magnetic_order": "antiferromagnetic"}, "notes_on_the_results": {"on_the_method": {"known_error": "In our tests on 19 crystals other than halides to which it gave over 6 eV, HSE06 missed the measured gap, mostly an edge of absorption, by 0.65 eV on average, and was usually too narrow."}}, "run_times": {"this_property": ["HSE06 single point with band energies (32 atoms, 12 k-points, bands at 5 k-points, spin-polarised): 2.5 min on 16 vCPUs (AMD EPYC)."]}}